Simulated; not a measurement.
{"formula": "ZnCoGeO4", "space_group": "P4_122", "property": "magnetic ground state among collinear orders", "method": {"name": "r²SCAN+U (U = 2.3 eV on Co)", "program": "dft", "known_error": "On oxides and halides with a U in our tests, it told rightly whether a magnet has a net moment or is an antiferromagnet in 158 of 184, missed measured ordered moments by 0.3 μB on average, and gave an order to 10 of 11 that really have none. Its competing phases and elements may have used one too. Put on one zero, their energies agreed within 0.13 meV per atom in nine of ten, but about one magnetic run in fifty ended in another state."}, "notes": ["The moments are spins alone, and a site's is that within a sphere whose radius is about 0.4 of its atom's shortest bond.", "A label such as O2 counts that element's sites, in the structure's order.", "In our tests on oxides, the gap in r²SCAN with a U missed measured ones by 0.5 eV on average, and was about as often too wide as too narrow."], "caution": "Some of these results are doubtful; see the notes after them.", "structure": {"cell": {"a": 5.949, "c": 8.215}, "sites": [["Zn", "4c", 0.2511, 0.2511, 0.375], ["Co", "4a", 0, 0.2462, 0], ["Ge", "4b", 0.5, 0.2477, 0], ["O", "8d", 0.0321, 0.2724, 0.7473], ["O", "8d", 0.2709, 0.4794, 0.982]], "relaxed_in": "r²SCAN+U (U = 2.3 eV on Co)", "starting_structure": "a calculated one from the Open Quantum Materials Database"}, "values": {"magnetic_order": "antiferromagnetic", "kind_of_order_is_decided_in_this_method": true, "net_moment_μB_per_formula_unit": 0.0, "site_moments_μB": {"Co": [2.59, -2.59], "O2": [0.03, -0.03]}, "list_of_orders": [{"order": "spins opposed in none of the Co–Co pairs at 2.92 Å, none at 5.05 Å, all at 5.10 Å and all at 5.14 Å", "energy_meV_per_magnetic_atom": -2.1}, {"order": "spins opposed in half of the Co–Co pairs at 2.92 Å, all at 5.05 Å, none at 5.10 Å and half at 5.14 Å", "energy_meV_per_magnetic_atom": -2.0}, {"order": "the ground state's order (spins opposed in all of the Co–Co pairs at 2.92 Å, none at 5.05 Å, all at 5.10 Å and none at 5.14 Å)", "energy_meV_per_magnetic_atom": -2.0}, {"order": "spins opposed in none of the Co–Co pairs at 2.92 Å, none at 5.05 Å, half at 5.10 Å and half at 5.14 Å", "energy_meV_per_magnetic_atom": -1.1}, {"order": "parallel spins", "energy_meV_per_magnetic_atom": 0}]}, "ground_state": {"method": "r²SCAN+U", "program": "dft", "energy_above_hull_meV_per_atom": 0}, "notes_on_the_results": {"notes": ["By their coarse meshes of k-points, the list's energies can be several meV off.", "Spins are opposed in all of the Co–Co pairs at 2.92 Å.", "This is the lowest state found from 11 collinear starts. The list's distances and energies, per Co, are from rougher runs with fewer k-points, on the structure relaxed from parallel spins. With the two compared states relaxed and with the full k-points, this state lies 3.1 meV per Co below parallel spins. The order that is lowest in the list has no final run to set against this one, so the pattern of the opposed spins is in doubt. The list leaves out further states, from −0.6 up.", "The electrons with a U may settle in several states, and this is the lowest that a search found in this cell."]}}